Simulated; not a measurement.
{"material": "amorphous SiO₂/largely crystalline HfO₂ with an oxide layer of 50% Ge and 50% Nb", "family": "dipole layers between amorphous silica and largely crystalline hafnia", "design": {"dopant": "Nb", "codopant": "Ge", "share": 50}, "added_cations_1e14_per_cm2": {"Ge": 3.63, "Nb": 3.63}, "method": "Learned potentials made this structure. NEP89 quenched the two films, and PET-MAD relaxed them, and then, with every mass set to 25 u, melted the middle of the stack at 5000 K, held it at 3200 K for 4.5 ps, cooled it to 1400 K in 9 ps and then to 100 K, and relaxed it. r²SCAN at 500 eV (PAW, Γ point, dipole correction) then relaxed it for up to 12 steps, towards 0.12 eV/Å. Atoms tagged 0 stayed where the potentials put them, and those tagged 2 moved as one body. The undoped stacks' and crystalline oxides' values were calculated beforehand in the DFT code, with the same PAW files. A threshold shift is the vacuum step of a blank, which is the same stack with a layer of HfO₂, less this stack's.", "check_against_measurements": "This method missed its check: for six elements, differences between mean shifts were 0.32 V off, where 0.25 was allowed and predicting no change gives 0.44. That supports a large change's direction, and not its size. The other quantities are unchecked. No measured shift was compared for Ge. No measured shift was compared for Nb.", "limits": "There is no silicon channel, gate metal or fixed charge, and the layer was put at the interface by hand. The potentials have no explicit long-range electrostatics. PET-MAD's energies favour large dipoles more than r²SCAN's do, so it probably exaggerates differences between layers. The slab's free faces can set its gap. The melt's height is fixed by an assumed volume for each oxide, which the added thickness mostly repeats.", "note": "This is one small glass. Its step scatters from glass to glass by 0.6 to 1.2 V, depending on the layer, so only the mean of many is a prediction. A state's shares are as the DFT code divides it among the atoms, and another division would give other shares.", "zero_of_the_shifts": "The blank only adds HfO₂ to HfO₂, which should shift nothing, yet its vacuum step lies 0.26 ± 0.05 V from that of the stack with no layer, for an unknown cause. So the zero of these shifts is unsure by about that much, and those from the blank were mostly more negative than the measured ones. This layer's mean shift is negative from the blank and positive from the stack with no layer, so the calculation doesn't show which way it moves a threshold.", "threshold_shift_of_all_cells_V": {"mean": -0.135, "standard_error": 0.064, "cells": 125, "mean_from_the_stack_with_no_layer": 0.124}, "r2SCAN": {"vacuum_step_hafnia_less_silica_eV": -1.05, "slab_gap_eV": 3.097, "highest_filled_state_shares": {"O": 0.96, "Si": 0.0, "Hf": 0.04, "Nb": 0.0, "Ge": 0.0}, "lowest_empty_state_shares": {"O": 0.33, "Si": 0.0, "Hf": 0.02, "Nb": 0.61, "Ge": 0.03}, "threshold_shift_V": -0.646, "largest_force_left_eV_per_angstrom": 0.099, "dopants": {"Ge": {"effective_coordination_number": 4.16, "oxygen_bond_angstrom": 1.771, "share_of_its_oxygens_on_Si": 0.4, "share_of_its_oxygens_on_Hf": 0.27}, "Nb": {"effective_coordination_number": 4.06, "oxygen_bond_angstrom": 1.871, "share_of_its_oxygens_on_Si": 0.13, "share_of_its_oxygens_on_Hf": 0.47}}, "Si_O_Si_bridges": 44, "oxygens_on_one_Si": 8, "O_O_bonds": 0}, "structure_from_the_learned_potentials": {"cell_angstrom": [10.5, 10.5, 29.0], "elements": "O O O O O Si Si O O O O O O O Si O O Si O O O Si Si Si Si O O Si O O O Si O Si O O O O O O O Si O O O Si O Si O O Si Si O O Si O Si O O Si Si O O O Si O Si O O Si O Si O O O O Hf Hf O Hf Hf O O O O O O O O Hf O O Hf Hf O Hf O Hf Hf O O O Hf O Hf Hf O Hf O Hf O O O O Hf O Hf Hf O Hf O Hf O Hf O O O O O O O O O O O O O O O Hf Hf Hf O O Nb O O O O O Ge Nb O O O Ge O O O O O Ge Ge Nb Nb O O O O O", "tags": "00010000110000011110000101110100111110010010011010111110110100111001111021121221221111122221212221111121122211212212122211121112221211222121211211111111111111111111111111", "positions_angstrom": [[8.595, 2.858, 5.046], [7.49, 2.323, 7.357], [4.572, 2.184, 7.641], [5.286, 6.532, 10.483], [8.938, 7.068, 8.298], [7.246, 3.088, 5.948], [4.482, 1.883, 6.052], [7.182, 4.684, 6.23], [9.813, 4.041, 11.414], [5.081, 9.341, 9.72], [0.291, 10.341, 7.711], [3.583, 8.041, 5.594], [9.866, 8.601, 6.005], [5.073, 6.066, 6.159], [10.054, 2.414, 5.648], [0.985, 5.158, 13.227], [3.627, 6.528, 12.419], [4.96, 2.682, 9.091], [3.735, 2.672, 10.159], [5.875, 2.416, 5.368], [7.478, 7.368, 6.196], [3.532, 6.531, 6.198], [8.811, 2.454, 8.278], [4.369, 6.576, 13.881], [6.568, 6.095, 6.733], [8.94, 3.924, 9.038], [2.616, 10.342, 10.207], [3.816, 2.531, 11.77], [2.935, 6.519, 7.719], [3.128, 5.269, 10.037], [10.207, 0.818, 5.311], [3.209, 9.513, 6.182], [3.588, 3.85, 12.686], [8.904, 7.672, 9.822], [0.119, 7.81, 13.501], [2.533, 1.647, 12.165], [9.051, 1.152, 9.217], [2.65, 5.409, 5.385], [6.499, 6.269, 8.354], [6.125, 1.736, 9.639], [4.184, 0.282, 5.807], [2.167, 3.931, 5.926], [0.794, 5.286, 9.266], [8.343, 9.506, 7.823], [10.048, 2.59, 7.259], [6.196, 5.43, 9.719], [5.256, 1.83, 12.088], [9.527, 10.202, 8.721], [7.101, 4.853, 10.925], [0.786, 3.398, 5.222], [3.73, 6.558, 10.808], [2.305, 0.11, 11.772], [9.785, 9.073, 9.888], [3.003, 7.846, 10.146], [4.651, 9.29, 13.436], [2.064, 4.099, 7.56], [3.481, 9.21, 9.387], [3.261, 9.749, 12.747], [1.741, 9.798, 5.587], [9.91, 4.874, 10.012], [8.673, 8.107, 7.029], [3.147, 9.31, 7.784], [0.789, 10.344, 12.297], [5.579, 8.656, 12.268], [6.254, 9.058, 10.836], [3.262, 2.797, 5.521], [2.335, 5.307, 8.631], [5.426, 4.205, 8.998], [7.423, 8.049, 10.368], [6.588, 1.476, 11.165], [9.431, 6.37, 10.593], [0.245, 10.005, 6.121], [3.912, 2.734, 23.887], [2.684, 3.115, 20.05], [7.633, 8.169, 19.433], [1.471, 2.733, 23.948], [9.527, 1.116, 19.505], [2.62, 4.483, 23.522], [9.12, 7.982, 21.933], [1.422, 9.72, 17.65], [0.032, 6.232, 22.423], [9.161, 9.738, 23.883], [4.72, 9.849, 20.315], [5.227, 6.203, 20.257], [3.37, 9.729, 16.751], [7.529, 0.82, 19.429], [2.01, 8.375, 18.947], [9.16, 2.737, 23.886], [6.719, 2.735, 23.94], [2.619, 0.982, 23.521], [6.4, 0.985, 22.122], [7.338, 3.119, 13.612], [7.866, 4.484, 23.514], [3.671, 1.3, 19.737], [1.471, 9.731, 23.946], [0.034, 2.734, 22.417], [9.123, 0.991, 21.93], [4.252, 4.429, 19.603], [6.56, 2.45, 18.447], [8.559, 2.902, 18.256], [8.59, 6.078, 18.432], [6.237, 4.461, 18.617], [2.619, 7.981, 23.523], [2.049, 0.684, 18.802], [1.131, 4.448, 19.892], [5.282, 6.235, 22.413], [6.396, 4.485, 22.123], [7.867, 7.984, 23.515], [10.082, 8.315, 17.663], [6.557, 6.475, 18.605], [3.872, 0.985, 21.936], [8.48, 7.404, 15.203], [6.72, 6.235, 23.939], [3.913, 9.737, 23.893], [6.292, 9.646, 19.01], [3.871, 7.989, 21.936], [3.584, 7.677, 19.865], [7.869, 0.985, 23.513], [1.148, 0.984, 22.132], [0.035, 9.732, 22.416], [0.054, 6.21, 20.311], [9.628, 7.828, 19.593], [9.879, 0.316, 17.607], [5.282, 2.734, 22.414], [4.204, 2.874, 18.083], [0.623, 4.341, 18.035], [5.092, 8.035, 18.578], [1.146, 4.485, 22.136], [1.473, 6.232, 23.954], [3.915, 6.235, 23.89], [10.173, 9.749, 20.168], [6.72, 9.735, 23.941], [6.936, 9.691, 17.019], [7.7, 4.694, 15.886], [9.117, 4.49, 21.931], [3.869, 4.488, 21.933], [9.161, 6.234, 23.895], [1.03, 9.664, 15.535], [1.148, 7.979, 22.134], [8.8, 9.4, 16.496], [5.281, 9.735, 22.417], [9.31, 4.579, 17.403], [5.177, 0.719, 18.224], [6.398, 7.986, 22.124], [0.183, 9.592, 13.93], [10.242, 5.346, 15.702], [2.116, 3.534, 15.325], [3.849, 1.731, 15.896], [4.247, 8.078, 14.431], [8.535, 5.37, 13.256], [8.129, 3.936, 12.086], [10.023, 6.049, 14.056], [10.492, 2.713, 20.288], [2.703, 5.83, 19.956], [6.197, 6.789, 16.709], [2.424, 4.438, 13.858], [5.334, 10.362, 14.427], [6.647, 2.018, 16.382], [5.311, 2.631, 20.262], [5.164, 3.998, 15.411], [7.008, 10.429, 11.227], [7.077, 6.354, 15.312], [6.766, 3.307, 15.197], [4.77, 0.272, 16.246], [3.664, 3.822, 16.478], [9.042, 10.095, 14.586], [3.35, 5.665, 14.768], [7.906, 2.308, 11.44], [3.689, 5.228, 17.667], [5.947, 6.153, 13.967]]}, "structure_after_r2SCAN": {"cell_angstrom": [10.5, 10.5, 29.0], "elements": "O O O O O Si Si O O O O O O O Si O O Si O O O Si Si Si Si O O Si O O O Si O Si O O O O O O O Si O O O Si O Si O O Si Si O O Si O Si O O Si Si O O O Si O Si O O Si O Si O O O O Hf Hf O Hf Hf O O O O O O O O Hf O O Hf Hf O Hf O Hf Hf O O O Hf O Hf Hf O Hf O Hf O O O O Hf O Hf Hf O Hf O Hf O Hf O O O O O O O O O O O O O O O Hf Hf Hf O O Nb O O O O O Ge Nb O O O Ge O O O O O Ge Ge Nb Nb O O O O O", "tags": "00010000110000011110000101110100111110010010011010111110110100111001111021121221221111122221212221111121122211212212122211121112221211222121211211111111111111111111111111", "positions_angstrom": [[8.595, 2.858, 5.046], [7.49, 2.323, 7.357], [4.572, 2.184, 7.641], [5.289, 6.491, 10.485], [8.938, 7.068, 8.298], [7.246, 3.088, 5.948], [4.482, 1.883, 6.052], [7.182, 4.684, 6.23], [9.852, 4.012, 11.38], [5.124, 9.295, 9.648], [0.291, 10.341, 7.711], [3.583, 8.041, 5.594], [9.866, 8.601, 6.005], [5.073, 6.066, 6.159], [10.054, 2.414, 5.648], [0.994, 5.18, 13.15], [3.589, 6.505, 12.392], [4.962, 2.649, 9.093], [3.725, 2.642, 10.143], [5.875, 2.416, 5.368], [7.478, 7.368, 6.196], [3.532, 6.531, 6.198], [8.811, 2.454, 8.278], [4.376, 6.498, 13.83], [6.568, 6.095, 6.733], [8.946, 3.935, 9.018], [2.688, 10.344, 10.196], [3.84, 2.514, 11.75], [2.935, 6.519, 7.719], [3.133, 5.244, 10.025], [10.207, 0.818, 5.311], [3.209, 9.513, 6.182], [3.571, 3.859, 12.604], [8.924, 7.667, 9.821], [0.106, 7.814, 13.419], [2.621, 1.578, 12.213], [9.053, 1.151, 9.21], [2.65, 5.409, 5.385], [6.499, 6.269, 8.354], [6.082, 1.636, 9.612], [4.184, 0.282, 5.807], [2.167, 3.931, 5.926], [0.795, 5.311, 9.251], [8.343, 9.506, 7.823], [10.048, 2.59, 7.259], [6.215, 5.41, 9.715], [5.305, 1.88, 12.072], [9.527, 10.202, 8.721], [7.15, 4.872, 10.912], [0.786, 3.398, 5.222], [3.732, 6.539, 10.788], [2.313, 0.074, 11.752], [9.795, 9.069, 9.878], [3.022, 7.835, 10.126], [4.61, 9.2, 13.374], [2.064, 4.099, 7.56], [3.514, 9.194, 9.37], [3.181, 9.624, 12.733], [1.741, 9.798, 5.587], [9.923, 4.873, 9.996], [8.673, 8.107, 7.029], [3.147, 9.31, 7.784], [0.763, 10.376, 12.183], [5.52, 8.596, 12.186], [6.258, 9.03, 10.803], [3.262, 2.797, 5.521], [2.335, 5.307, 8.631], [5.474, 4.158, 9.019], [7.444, 8.03, 10.371], [6.598, 1.452, 11.132], [9.458, 6.368, 10.596], [0.245, 10.005, 6.121], [3.898, 2.6, 23.723], [2.683, 2.991, 19.897], [7.625, 8.052, 19.253], [1.456, 2.6, 23.783], [9.507, 0.999, 19.364], [2.605, 4.349, 23.358], [9.106, 7.849, 21.769], [1.383, 9.613, 17.532], [0.017, 6.098, 22.259], [9.146, 9.604, 23.719], [4.697, 9.696, 20.143], [5.23, 6.083, 20.1], [3.341, 9.664, 16.629], [7.516, 0.672, 19.286], [2.013, 8.254, 18.794], [9.146, 2.603, 23.722], [6.704, 2.601, 23.776], [2.604, 0.849, 23.357], [6.385, 0.851, 21.958], [7.472, 2.977, 13.541], [7.851, 4.35, 23.35], [3.65, 1.18, 19.581], [1.456, 9.597, 23.782], [0.019, 2.601, 22.253], [9.108, 0.857, 21.765], [4.253, 4.308, 19.45], [6.571, 2.321, 18.322], [8.567, 2.763, 18.127], [8.597, 5.935, 18.307], [6.254, 4.325, 18.479], [2.605, 7.848, 23.359], [2.007, 0.573, 18.68], [1.132, 4.325, 19.744], [5.267, 6.101, 22.249], [6.381, 4.351, 21.959], [7.852, 7.85, 23.351], [10.066, 8.207, 17.511], [6.557, 6.34, 18.445], [3.858, 0.851, 21.771], [8.477, 7.326, 15.051], [6.705, 6.102, 23.774], [3.898, 9.603, 23.728], [6.272, 9.511, 18.845], [3.856, 7.855, 21.772], [3.592, 7.556, 19.689], [7.854, 0.851, 23.348], [1.133, 0.85, 21.967], [0.02, 9.598, 22.252], [0.055, 6.083, 20.15], [9.615, 7.694, 19.434], [9.844, 0.207, 17.466], [5.267, 2.601, 22.25], [4.174, 2.759, 17.934], [0.626, 4.206, 17.886], [5.094, 7.897, 18.396], [1.131, 4.352, 21.972], [1.458, 6.098, 23.79], [3.901, 6.101, 23.726], [10.17, 9.616, 19.995], [6.706, 9.602, 23.777], [6.909, 9.596, 16.863], [7.708, 4.567, 15.77], [9.103, 4.357, 21.766], [3.854, 4.355, 21.769], [9.146, 6.1, 23.73], [1.012, 9.636, 15.421], [1.133, 7.845, 21.97], [8.772, 9.302, 16.357], [5.267, 9.602, 22.253], [9.316, 4.451, 17.273], [5.159, 0.611, 18.088], [6.383, 7.852, 21.96], [0.17, 9.599, 13.817], [10.249, 5.334, 15.612], [2.098, 3.449, 15.198], [3.85, 1.654, 15.746], [4.295, 7.993, 14.402], [8.517, 5.306, 13.223], [8.164, 3.89, 12.028], [10.012, 6.044, 13.976], [10.488, 2.589, 20.132], [2.704, 5.702, 19.779], [6.248, 6.669, 16.548], [2.406, 4.42, 13.78], [5.315, 10.308, 14.296], [6.642, 1.897, 16.265], [5.304, 2.492, 20.102], [5.176, 3.876, 15.232], [6.984, 10.4, 11.249], [7.11, 6.22, 15.143], [6.774, 3.177, 15.078], [4.751, 0.186, 16.119], [3.679, 3.712, 16.334], [9.011, 10.037, 14.473], [3.367, 5.586, 14.725], [7.92, 2.304, 11.297], [3.762, 5.128, 17.518], [5.945, 6.048, 13.828]]}, "run_times": ["melt and quench of 2 cells with the learned potential PET-MAD, 64 runs (170 atoms): 2,487 to 5,472 s each on 4 vCPUs (AMD EPYC, Intel Xeon).", "r²SCAN relaxation, 128 runs (170 atoms): 121 to 1,749 s each on 16 vCPUs (AMD EPYC, Intel Xeon).", "HSE06 single point, 4 runs (170 atoms): 461 to 986 s each on 16 vCPUs (AMD EPYC, Intel Xeon)."]}